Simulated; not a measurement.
{"formula": "Sr5CaO6", "space_group": "C2/m", "property": "electronic permittivity and Born charges", "method": {"name": "HSE06 perturbation theory, with the ions held, on the structure from r²SCAN", "program": "dft", "known_error": "In our tests of HSE06 on 19 crystals without moments, the electronic permittivity was typically 2% from the measured one, and at worst 35% too low."}, "notes": ["The indices and the reflectance, at normal incidence, hold well below the gap and above the vibrations, and the polarisability is by Clausius and Mossotti's relation. A single permittivity is a mean over directions, and the single index and the reflectance follow from the mean electronic permittivity. The principal indices are listed lowest first, and the birefringence is their spread.", "Tensors have x along a and y in the plane of a and b, and a Born tensor is that of the atom at its site's listed position, with a row for each direction of the field. An element's sites are numbered in the structure's order.", "The structure's stability wasn't tested in HSE06.", "The remaining notes are on the crystal's structure and ground state.", "The gap in r²SCAN is typically 20 to 30% too narrow, by our tests."], "values": {"electronic_permittivity": 3.37, "refractive_index": 1.83, "principal_refractive_indices": [1.834, 1.835, 1.835], "birefringence": 0.001, "reflectance_below_the_gap": 0.087, "electronic_polarisability_Å3_per_formula_unit": 21.0, "electronic_permittivity_tensor": [[3.37, 0, 0], [0, 3.37, 0], [0, 0, 3.37]], "born_charges_e": [{"site": "Sr1", "mean": 2.4, "tensor": [[2.4, 0, 0.07], [0, 2.38, 0], [0.07, 0, 2.41]]}, {"site": "Sr2", "mean": 2.39, "tensor": [[2.38, 0, -0.04], [0, 2.39, 0], [-0.03, 0, 2.41]]}, {"site": "Sr3", "mean": 2.41, "tensor": [[2.42, 0, 0], [0, 2.42, 0], [0, 0, 2.37]]}, {"site": "Ca", "mean": 2.28, "tensor": [[2.27, 0, 0], [0, 2.27, 0], [0, 0, 2.31]]}, {"site": "O1", "mean": -2.37, "tensor": [[-2.34, 0, -0.05], [0, -2.41, 0], [-0.05, 0, -2.37]]}, {"site": "O2", "mean": -2.38, "tensor": [[-2.4, -0.03, 0.02], [-0.02, -2.37, -0.04], [0.02, -0.04, -2.38]]}]}, "structure": {"cell": {"a": 6.251, "b": 10.829, "c": 6.247, "beta": 109.48}, "sites": [["Sr", "2a", 0, 0, 0], ["Sr", "4g", 0, 0.3349, 0], ["Sr", "4h", 0, 0.1669, 0.5], ["Ca", "2d", 0, 0.5, 0.5], ["O", "4i", 0.2581, 0, 0.744], ["O", "8j", 0.2436, 0.3383, 0.7456]], "relaxed_in": "r²SCAN", "starting_structure": "a calculated one from the Alexandria database"}, "ground_state": {"method": "r²SCAN", "program": "dft", "energy_above_hull_meV_per_atom": 17, "magnetic_order": "none"}, "run_times": {"this_property": ["HSE06 single point (12 atoms, 18 k-points): 9 s on 16 vCPUs (AMD EPYC).", "HSE06 DFPT permittivity and Born charges with their ground state (12 atoms, 18 k-points, 4×4×4 k-mesh for the field's response in a reduced basis, 2×2×2 k-mesh for the exact exchange in that response): 13 min on 16 vCPUs (AMD EPYC).", "Together these used 3.5 vCPU-hours."]}}